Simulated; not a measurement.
{"formula": "LiCaTa2O6F", "space_group": "Imma", "property": "effective masses", "method": {"name": "r²SCAN without spin–orbit coupling or phonons, as the bare bands' conductivity masses, averaged over each edge's carriers at 300 K", "program": "The DFT code and BoltzTraP2 26.3.1", "known_error": "In our tests against HSE06 with spin–orbit coupling, r²SCAN's mean masses were 8% off for the electrons of 12 semiconductors and 13% off for the holes of nine, which were mostly too light."}, "notes": ["A carrier's mass is the harmonic mean over directions.", "The distance to the next band is the least at one k-point, among the states within 0.1 eV of the edge.", "Spin–orbit coupling on its heavy atoms can change the masses markedly.", "Coordinates of k are in the reciprocal axes of the conventional cell.", "The remaining notes are on the crystal's structure and ground state.", "In a wide-gap oxide of Ti, V, Nb, Ta, Mo or W, the gap in r²SCAN is typically 0 to 15% below the measured edge of absorption, by our tests."], "values": {"electron_mass_mₑ": 0.88, "electron_masses_by_direction_mₑ": {"along a": 0.66, "along c": 0.8, "along b": 1.5}, "electron_density_of_states_mass_mₑ": 0.93, "effective_density_of_conduction_states_at_300_K_per_cm3": 2.3e+19, "conduction_bottom_at": "Γ", "distance_to_the_next_conduction_band_eV": 0.03, "hole_mass_mₑ": 2.6, "hole_masses_by_direction_mₑ": {"along b": 2.1, "along c": 2.6, "along a": 3.2}, "hole_density_of_states_mass_mₑ": 5.1, "effective_density_of_valence_states_at_300_K_per_cm3": 2.9e+20, "valence_top_at": "near k = (0, 0.21, 1)", "distance_to_the_next_valence_band_eV": 0.0}, "structure": {"cell": {"a": 7.282, "b": 7.383, "c": 10.339}, "sites": [["Li", "4c", 0.25, 0.25, 0.25], ["Ca", "4a", 0, 0, 0], ["Ta", "4b", 0, 0, 0.5], ["Ta", "4d", 0.25, 0.25, 0.75], ["O", "4e", 0, 0.25, 0.4349], ["O", "4e", 0, 0.25, 0.8244], ["O", "16j", 0.1979, 0.058, 0.6237], ["F", "4e", 0, 0.25, 0.1316]], "relaxed_in": "r²SCAN", "starting_structure": "a calculated one from the Materials Project"}, "ground_state": {"method": "r²SCAN", "program": "dft", "energy_above_hull_meV_per_atom": 40, "magnetic_order": "none"}, "run_times": {"this_property": ["r²SCAN single point with band energies, 6 runs (22 atoms, 45 k-points): from 9 s (bands at 38 k-points) to 64 s (bands at 320 k-points) on 16 vCPUs, summing to 2.8 min.", "r²SCAN single point with band energies (22 atoms, 45 k-points, bands at 1 k-point): 14 s on 4 vCPUs (Intel Xeon).", "BoltzTraP2, band interpolation and Boltzmann transport (22 atoms, 9 bands, 537 irreducible k-points): 18 s on 4 vCPUs (AMD EPYC).", "Together these used 46 vCPU-minutes."]}}